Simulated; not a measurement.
{"formula": "ZrTiTe4", "space_group": "C2/m", "property": "electric field gradients and quadrupole couplings", "method": {"name": "r²SCAN+rVV10", "program": "dft", "known_error": "In our tests on 74 crystals, 83 quadrupole couplings of various elements lay typically 10% from the measured ones, and within 25% four times in five, though small ones can be far off."}, "notes": ["The gradients are for atoms at rest. Vzz is the tensor's principal value of largest size. A coupling is the size of eQVzz/h, for the isotope's tabulated quadrupole moment Q (Stone, IAEA, INDC(NDS)-0833, 2021). A site's number counts its element's sites in the structure's order.", "Spin–orbit coupling is left out, which can move the gradients at and beside Te. In our tests it moved some heavy elements' by next to nothing, and Bi's in Bi₂Se₃ by over half."], "caution": "Some of these results are doubtful; see the notes after them.", "values": {"sites": {"Zr": {"Vzz_1e21_V_per_m2": -4.7, "asymmetry": 0.11, "isotope": "91Zr", "quadrupole_coupling_size_MHz": 20.0, "highest_NQR_line_MHz": 5.98}, "Ti": {"Vzz_1e21_V_per_m2": -2.43, "asymmetry": 0.09, "Vzz_axis": "at 50° to its shortest bond (to Te)", "isotope": "49Ti", "quadrupole_coupling_size_MHz": 14.5, "highest_NQR_line_MHz": 3.1}, "Te1": {"Vzz_1e21_V_per_m2": -7.76, "asymmetry": 0.62}, "Te2": {"Vzz_1e21_V_per_m2": 6.69, "asymmetry": 0.67}}}, "structure": {"cell": {"a": 14.926, "b": 3.884, "c": 6.754, "beta": 116.72}, "sites": [["Zr", "2a", 0, 0, 0], ["Ti", "2d", 0, 0.5, 0.5], ["Te", "4i", 0.1282, 0, 0.7842], ["Te", "4i", 0.3683, 0, 0.6917]], "relaxed_in": "r²SCAN+rVV10", "starting_structure": "a calculated one from the Alexandria database"}, "ground_state": {"method": "r²SCAN+rVV10", "program": "dft", "energy_above_hull_meV_per_atom": 15, "magnetic_order": "none"}, "notes_on_the_results": {"notes": ["At Zr, Te1 and Te2, a coarser mesh of k-points may change the gradient by up to a quarter, or by 0.04 × 10²¹ V/m² where it is small."]}, "run_times": {"this_property": ["r²SCAN+rVV10 single point with electric field gradients, 2 runs (6 atoms): 13 s (1,080 k-points) and 25 s (2,304 k-points) on 16 vCPUs (AMD EPYC)."]}}